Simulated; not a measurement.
{"formula": "MgCrO4·11H2O", "space_group": "P-1", "property": "refractive index and optical absorption", "method": {"name": "r²SCAN+rVV10 by independent particles, moved to HSE06's gap, without excitons, local fields, phonons or spin–orbit coupling", "program": "dft", "known_error": "In our tests on three crystals of molecules or rare-gas atoms the refractive index was 6 to 9% too high, partly because their relaxed cells are denser than the measured ones."}, "notes": ["The onsets rest on HSE06's gap, which is too narrow in such crystals, and leave out excitons, which lower a real edge and so take back much of that error, or reverse it. In our two tests, that gap lay 0.3 and 0.4 eV above the measured edge of absorption.", "Coordinates of k are in the reciprocal axes of the conventional cell.", "The remaining notes are on the crystal's structure and ground state.", "In a chromate or an alkali metal's vanadate, the gap in r²SCAN+rVV10 can be too wide, as four were by 15 to 23% in our tests."], "values": {"refractive_index_at_long_wavelengths": 1.56, "electronic_permittivity": 2.43, "refractive_index_at_589_nm": 1.59, "refractive_index_at_589_nm_by_polarisation": {"at 36° from b": 1.57, "at 38° from a": 1.59, "at 39° from c": 1.6}, "birefringence_at_long_wavelengths": 0.024, "birefringence_at_589_nm": 0.023, "abbe_number": 27, "onset_of_direct_absorption_at_1_per_μm_eV": 4.65, "onset_above_band_gap_eV": 0.0, "onset_of_direct_absorption_at_10_per_μm_eV": 4.73, "direct_absorption_at_589_nm_per_μm": 0, "efficiency_of_an_ideal_solar_cell_0.5_μm_thick_by_direct_absorption_percent": 0.0}, "structure": {"cell": {"a": 6.684, "b": 6.772, "c": 17.259, "alpha": 89.45, "beta": 89.57, "gamma": 63.06}, "sites": [["Mg", "1a", 0, 0, 0], ["Mg", "1b", 0, 0, 0.5], ["Cr", "2i", 0.4106, 0.3263, 0.2039], ["O", "2i", 0.0096, 0.0782, 0.7559], ["O", "2i", 0.0186, 0.267, 0.9501], ["O", "2i", 0.0444, 0.1087, 0.1067], ["O", "2i", 0.1401, 0.8967, 0.3924], ["O", "2i", 0.1559, 0.5561, 0.6828], ["O", "2i", 0.2176, 0.1307, 0.5137], ["O", "2i", 0.2114, 0.4697, 0.267], ["O", "2i", 0.2369, 0.701, 0.5466], ["O", "2i", 0.3042, 0.3445, 0.1177], ["O", "2i", 0.3298, 0.3963, 0.4226], ["O", "2i", 0.3443, 0.8214, 0.994], ["O", "2i", 0.3923, 0.2452, 0.8811], ["O", "2i", 0.404, 0.5804, 0.7987], ["O", "2i", 0.4469, 0.1479, 0.6375], ["O", "2i", 0.4632, 0.937, 0.7696], ["H", "2i", 0.0154, 0.5615, 0.7031], ["H", "2i", 0.0411, 0.0428, 0.157], ["H", "2i", 0.0623, 0.7595, 0.2437], ["H", "2i", 0.0673, 0.9251, 0.3416], ["H", "2i", 0.1081, 0.597, 0.0671], ["H", "2i", 0.1256, 0.1961, 0.1115], ["H", "2i", 0.1527, 0.2659, 0.926], ["H", "2i", 0.1709, 0.031, 0.7614], ["H", "2i", 0.1885, 0.6557, 0.5948], ["H", "2i", 0.2551, 0.2156, 0.4751], ["H", "2i", 0.2596, 0.5326, 0.4525], ["H", "2i", 0.2313, 0.5857, 0.7267], ["H", "2i", 0.2855, 0.438, 0.3685], ["H", "2i", 0.3063, 0.1224, 0.56], ["H", "2i", 0.2929, 0.879, 0.3825], ["H", "2i", 0.341, 0.2977, 0.6555], ["H", "2i", 0.3892, 0.3753, 0.8544], ["H", "2i", 0.3904, 0.6787, 0.5575], ["H", "2i", 0.4337, 0.8088, 0.0405], ["H", "2i", 0.4338, 0.1307, 0.8414], ["H", "2i", 0.4516, 0.7585, 0.9521], ["H", "2i", 0.4654, 0.0521, 0.6829]], "relaxed_in": "r²SCAN+rVV10", "starting_structure": "a measured one from the Crystallography Open Database"}, "ground_state": {"method": "r²SCAN+rVV10", "program": "dft", "energy_above_hull_meV_per_atom": 3, "magnetic_order": "none"}, "notes_on_the_results": {"notes": ["Every transition is moved up by 1.21 eV, which makes the least direct gap 4.65 eV, as in HSE06. That is also its band gap.", "The transition across r²SCAN+rVV10's least direct gap, at the zone-boundary point k = (0.5, 0.5, 0.5), is weak: its Kane energy 2|p|²/m is 0.19 eV, as a mean over polarisations. Several states lie at each end, and the Kane energy is summed over those at one end. The first transition at that point whose mean Kane energy is 1 eV or more lies 0.16 eV higher. But absorption is strong just above that gap, so the transition across the least direct gap doesn't describe the edge.", "The polarisations' onsets lie close together: their spread, from where one reaches 1 per μm to where all do, is 0.06 eV.", "Up to 12 eV, the mean ε₂, smoothed by 0.1 eV, has 6 peaks, of which the lowest in energy and the most prominent are 3.9 at 4.9 eV, 1.5 at 6.6 eV, 2.4 at 7.8 eV and 3.1 at 8.3 eV."]}, "run_times": {"this_property": ["HSE06 single point with band energies (78 atoms, 9 k-points, bands at 7 k-points): 23 s on 16 vCPUs (AMD EPYC).", "r²SCAN+rVV10 single point with independent-particle optics (78 atoms, 24 k-points, 323 bands, k·p interpolation between the k-points): 35 s on 16 vCPUs (AMD EPYC).", "r²SCAN+rVV10 single point with independent-particle optics (78 atoms, 24 k-points, 1 k-point for the optics, 116 empty bands): 61 s on 16 vCPUs (Intel Xeon).", "Together these used 32 vCPU-minutes."]}}